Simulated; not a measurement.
{"guest": "S", "face": "Ti₅Si₃(0001)", "about": "S in place of Ti, from the face inwards. That bears on whether it gathers at the face of a growing film of Ti5Si3, or is buried in it. The face was cut from the crystal with a = 7.44, c = 5.10 Å, with Si and Ti outermost. In r²SCAN+rVV10 a thinner clean slab has a lower magnetic state, which isn't used.", "method": "Plane-wave PAW DFT in VASP 6.6.1, with its usual datasets at 450 eV. rev-vdW-DF2 made the structures, from the proposals of the learned potential PET-MAD. RPBE, BEEF-vdW and r²SCAN+rVV10 are single points on those, with all lengths scaled to each one's own lattice. The face is an ideal one, in a small cell with no other defect, and energies are electronic unless they say otherwise. The slab is Ti28Si18, 12.8 Å thick with its lowest 16 atoms held, in a cell of 0.48 nm² by 26.3 Å. Its k-mesh is 3×3 for structures and 5×5 for energies, which are extrapolated from a Gaussian smearing of 0.2 eV, and have a dipole correction. The slab's runs have no spin, and each state was tested for a magnet from one start in rev-vdW-DF2. Against rev-vdW-DF2's, lengths are +1.1% in RPBE, +0.2% in BEEF-vdW, +0.0% in r²SCAN+rVV10. The guest is counted from H2S less H2, in the gas, and the atom that it replaces from solid Ti, which needn't be in equilibrium with this compound.", "search": "One Ti atom was replaced in each of 4 of its planes, which belong to 2 unlike sublattices. Energies are compared within each. At each site, PET-MAD relaxed 32 starts up to 1.5 Å off the site, and DFT the lowest one or two that stayed within 2.4 Å of it and left the other atoms on theirs. Any structure in which whole planes of the film had slid was set aside, even if lower, since these values are for the unfaulted film. The guest may be lower between the atoms, on top of the face, or where a neighbour has filled the site, none of which is sought here, and nor is any barrier.", "known_errors": ["Our check against measurements, mostly quoted ones, had only lone atoms in pure metals, with no halogen and only two on a lattice site. It added the interstitials' zero-point energies. For the deepest H's energy against the enthalpy of solution in the bulk, in 14 cases (H), rev-vdW-DF2 was off by a mean 0.11 eV (24% of their mean size), and by 21% in the changes between them, which met our mark. The first figure is 42% in RPBE, 52% in BEEF-vdW and 23% in r²SCAN+rVV10. For the face's state against the deepest, beside the enthalpy of segregation, in 15 cases (C, S, Si and H), rev-vdW-DF2 was off by a mean 0.29 eV (23% of their mean size), and by 56% in the changes between them, which missed our mark. The first figure is 25% in RPBE, 25% in BEEF-vdW and 30% in r²SCAN+rVV10. Those on a lattice site were off by 0.70 eV (50%) and 0.75 eV (79%), against measurements that we had marked beforehand as weak.", "In random samples, the differences between a case's states and tops moved by a mean 0.01 eV (1% of their mean size) and at most 0.10 eV, in 174 cases, with two more k-points each way in rev-vdW-DF2. Lone atoms' formation energies then moved by a mean 0.01 eV (1% of their mean size) and at most 0.14 eV, in 171 cases. The Bader charges' grid wasn't tested.", "Our DFT code, a second code with its own datasets, differed on the energies between states and tops by a mean 0.02 eV (1% of their mean size) and at most 0.14 eV, in 122 cases, and in r²SCAN+rVV10 by a mean 0.02 eV (1% of their mean size) and at most 0.15 eV, in 122 cases. It didn't repeat the formation energies.", "On lattice sites, a larger slab moved those differences in rev-vdW-DF2 by a mean 0.11 eV (13% of their mean size) and at most 0.53 eV, in 18 cases, and the formation energies by a mean 0.09 eV (5% of their mean size) and at most 0.59 eV, in 20 cases.", "Between the atoms, a larger slab moved those differences in rev-vdW-DF2 by a mean 0.08 eV (4% of their mean size) and at most 0.37 eV, in 9 cases, and the formation energies by a mean 0.05 eV (4% of their mean size) and at most 0.20 eV, in 9 cases.", "With three times the starts, on the same potential, 1 of 119 states and 1 of 15 tops were new or over 0.05 eV lower."], "sites": [{"site_under_the_outermost_atoms_Å": 0.2, "sublattice": "A", "the_guest_lies": "beside or over the vacancy, rather than in it", "formation_energy_eV": {"rev-vdW-DF2": -1.22, "RPBE": -0.46, "BEEF-vdW": -0.83, "r²SCAN+rVV10": -1.02, "range": "0.76 eV, 86% of their mean size", "signs": "agree"}, "energy_over_that_at_5.1_Å_eV": {"rev-vdW-DF2": -1.35, "RPBE": -1.31, "BEEF-vdW": -1.42, "r²SCAN+rVV10": -1.44, "range": "0.13 eV, 9% of their mean size", "signs": "agree"}, "in_rev-vdW-DF2": {"move_off_the_site_Å": 1.95, "height_over_the_clean_face's_outermost_atoms_Å": -1.09, "nearest_neighbours_Å": {"Ti": [2.3, 2.3, 2.37, 2.37, 2.5]}, "bader_charge_e": -1.25, "largest_move_of_a_film_atom_Å": 0.24, "it_and_its_neighbours_Å": "S 0.00 0.00 -1.09; Ti -1.16 -1.69 -0.05; Ti -1.16 1.69 -0.05; Ti 0.72 1.62 -2.67; Ti 0.72 -1.62 -2.67; Ti -2.04 0.00 -2.53"}}, {"site_under_the_outermost_atoms_Å": 1.1, "sublattice": "B", "the_guest_lies": "beside or over the vacancy, rather than in it", "formation_energy_eV": {"rev-vdW-DF2": 2.24, "RPBE": 2.87, "BEEF-vdW": 2.62, "r²SCAN+rVV10": 2.74, "range": "0.63 eV, 24% of their mean size", "signs": "agree"}, "energy_over_that_at_3.8_Å_eV": {"rev-vdW-DF2": 0.02, "RPBE": -0.04, "BEEF-vdW": -0.02, "r²SCAN+rVV10": -0.01, "range": "0.06 eV, of values near zero", "signs": "too near zero to tell"}, "in_rev-vdW-DF2": {"move_off_the_site_Å": 1.1, "height_over_the_clean_face's_outermost_atoms_Å": -0.38, "nearest_neighbours_Å": {"Si": [2.2, 2.66], "Ti": [2.41, 2.46, 2.59]}, "bader_charge_e": -1.19, "largest_move_of_a_film_atom_Å": 0.65, "it_and_its_neighbours_Å": "S 0.00 0.00 -0.38; Si -1.91 -0.64 0.51; Ti -1.28 2.04 -0.22; Ti -0.20 -2.45 -0.38; Ti -1.80 0.14 -2.24; Si 1.65 2.07 -0.10"}}, {"site_under_the_outermost_atoms_Å": 3.8, "sublattice": "B", "the_guest_lies": "in the site", "formation_energy_eV": {"rev-vdW-DF2": 2.22, "RPBE": 2.91, "BEEF-vdW": 2.64, "r²SCAN+rVV10": 2.75, "range": "0.69 eV, 26% of their mean size", "signs": "agree"}, "in_rev-vdW-DF2": {"move_off_the_site_Å": 0.66, "height_over_the_clean_face's_outermost_atoms_Å": -3.86, "nearest_neighbours_Å": {"Si": [2.37, 2.42, 2.69, 2.74], "Ti": [2.46, 2.51, 2.52, 2.54]}, "bader_charge_e": -1.22, "largest_move_of_a_film_atom_Å": 0.31, "it_and_its_neighbours_Å": "S 0.00 0.00 -3.86; Si 1.78 -0.84 -2.54; Si 0.21 1.94 -5.29; Ti -0.59 -0.34 -6.22; Ti 1.27 1.83 -2.70; Ti -0.61 -0.34 -1.44; Ti 2.19 0.18 -5.12; Si -1.43 1.90 -2.61; Si 0.89 -2.21 -5.22"}}, {"site_under_the_outermost_atoms_Å": 5.1, "sublattice": "A", "the_guest_lies": "beside or over the vacancy, rather than in it", "formation_energy_eV": {"rev-vdW-DF2": 0.12, "RPBE": 0.84, "BEEF-vdW": 0.6, "r²SCAN+rVV10": 0.43, "range": "0.72 eV, 145% of their mean size", "signs": "agree"}, "in_rev-vdW-DF2": {"move_off_the_site_Å": 2.02, "height_over_the_clean_face's_outermost_atoms_Å": -3.92, "nearest_neighbours_Å": {"Ti": [2.35, 2.35, 2.35, 2.35, 2.42]}, "bader_charge_e": -1.26, "largest_move_of_a_film_atom_Å": 0.27, "it_and_its_neighbours_Å": "S 0.00 0.00 -3.92; Ti -1.14 -1.63 -5.17; Ti -1.14 1.64 -5.17; Ti 0.81 1.62 -2.41; Ti 0.81 -1.61 -2.41; Ti -1.99 0.00 -2.54"}}], "doubts": ["Some of these results are doubtful; see the notes after them."], "notes_on_the_results": {"doubts": ["The state at 1.1 Å isn't the lowest that was found. A structure with the guest over 2.4 Å from the site lies 1.41 eV lower, in rev-vdW-DF2 on the structures' mesh, and such structures weren't sought for themselves."]}, "run_times": ["rev-vdW-DF2 single points on a crystal at several volumes in VASP, 2 runs (2 to 16 atoms): 539 to 1,258 s each on 16 vCPUs (AMD EPYC, Intel Xeon).", "RPBE single points on a crystal at several volumes in VASP, 2 runs (2 to 16 atoms): 63 to 595 s each on 16 vCPUs (AMD EPYC).", "BEEF-vdW single points on a crystal at several volumes in VASP, 2 runs (2 to 16 atoms): 542 to 1,285 s each on 16 vCPUs (AMD EPYC, Intel Xeon).", "r²SCAN+rVV10 single points on a crystal at several volumes in VASP, 2 runs (2 to 16 atoms): 160 to 1,272 s each on 16 vCPUs (AMD EPYC, Intel Xeon).", "a search with the learned potential PET-MAD, 5 runs (46 atoms): 36 to 68 s each on 16 vCPUs (AMD EPYC, Intel Xeon).", "rev-vdW-DF2 relaxation of a slab in VASP, with the learned potential PET-MAD choosing the steps, 9 runs (46 atoms): 642 to 1,886 s each on 16 vCPUs (AMD EPYC, Intel Xeon).", "rev-vdW-DF2 single point on a slab in VASP, with Bader's charges by critic2, 6 runs (46 atoms): 657 to 1,301 s each on 16 vCPUs (AMD EPYC, Intel Xeon).", "RPBE, BEEF-vdW and r²SCAN+rVV10 single points on a slab in VASP, 5 runs (46 atoms): 2,633 to 3,836 s each on 16 vCPUs (AMD EPYC, Intel Xeon).", "rev-vdW-DF2 test for spin in VASP, 5 runs (46 atoms): 1,196 to 6,282 s each on 16 vCPUs (AMD EPYC, Intel Xeon).", "rev-vdW-DF2 relaxation of a molecule, and its single points in four functionals, in VASP, 2 runs (2 to 3 atoms): 132 to 206 s each on 16 vCPUs (AMD EPYC)."]}